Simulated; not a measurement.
{"formula": "MnIr5Ga4", "space_group": "P4/mmm", "property": "plasma frequency and Fermi velocity", "method": {"name": "r²SCAN", "program": "The DFT code and BoltzTraP2 26.3.1", "known_error": "In our tests on 28 metals, its plasma frequencies missed the measured ones by 13% in the median and were mostly too high, most of all in the magnets Fe and FeSn, at 1.7 and 2.6 times the measured."}, "notes": ["BoltzTraP2 interpolated the bands from 3379 irreducible k-points. The sums over the Fermi surface are at 300 K, without spin–orbit coupling. The plasma frequency is Drude's, unscreened. All electrons are taken to have one mean free path λ, which isn't calculated. Correlations that make electrons heavier are left out.", "These are the figures of the magnetic order that is given, and can change much with that order.", "The remaining notes are on the crystal's structure and ground state.", "r²SCAN can give a metal moments that are too large, or that the real one lacks, and can choose the wrong order."], "structure": {"cell": {"a": 3.034, "c": 15.102}, "sites": [["Mn", "1a", 0, 0, 0], ["Ir", "1d", 0.5, 0.5, 0.5], ["Ir", "2h", 0.5, 0.5, 0.1043], ["Ir", "2h", 0.5, 0.5, 0.3017], ["Ga", "2g", 0, 0, 0.1974], ["Ga", "2g", 0, 0, 0.3994]], "relaxed_in": "r²SCAN", "starting_structure": "a calculated one from the Alexandria database"}, "values": {"plasma_frequency_eV": 3.77, "rms_fermi_velocity_1e5_m_per_s": 6.69, "resistivity_times_mean_free_path_1e-16_ohm_m2": 26.0, "lowest_plasma_frequency_eV": 1.34, "highest_plasma_frequency_eV": 4.52, "resistivity_times_mean_free_path_along_best_axis_1e-16_ohm_m2": 18.2, "resistivity_times_mean_free_path_along_worst_axis_1e-16_ohm_m2": 185}, "ground_state": {"method": "r²SCAN", "program": "dft", "energy_above_hull_meV_per_atom": 22, "magnetic_order": "antiferromagnetic"}, "notes_on_the_results": {"notes": ["The plasma frequency is 4.52 eV in the ab plane and 1.34 along c, with a root mean square of 3.77. On their own k-mesh, these sums have 0.17 states per eV and atom at the Fermi level.", "The resistivity times λ is 18.2 × 10⁻¹⁶ Ω m² in the ab plane and 185 along c, with a harmonic mean of 26.0."]}, "run_times": {"this_property": ["r²SCAN single point with band energies, 24 runs (20 atoms, 338 k-points, spin-polarised): from 35 s (bands at 42 k-points) to 2.5 min (bands at 320 k-points) on 16 vCPUs (AMD EPYC), summing to 39 min.", "BoltzTraP2, band interpolation and Boltzmann transport, 5 runs (20 atoms): from 11 s (44 bands, 222 irreducible k-points) to 38 s (44 bands, 1,334 irreducible k-points) on 4 vCPUs (AMD EPYC), summing to 92 s.", "BoltzTraP2, band interpolation and Boltzmann transport (20 atoms, 44 bands, 3,379 irreducible k-points): 80 s on 32 vCPUs (AMD EPYC).", "Together these used 11 vCPU-hours."]}}